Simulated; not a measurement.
{"formula": "FeAl", "space_group": "Pm-3m", "property": "the elastic constants, and the bulk, shear and Young's moduli", "method": {"name": "small strains, starting from the crystal as relaxed in AM05", "program": "VASP 6.6.1", "run_in": "AM05", "as_run": ["VASP strained the relaxed crystal, in AM05."], "in_general": "The cell is strained slightly along each independent direction, its atoms are relaxed, and the elastic constants are read from the stresses, in the ground state's own method and magnetic order. The moduli are Hill's means for a dense polycrystal at 0 K. They say how a perfect crystal gives at first, and nothing of when it yields or breaks. Our DFT code, VASP or ABINIT gives the forces and stresses, and our own scripts fit the constants to them. Outside our DFT code they also relax the atoms, and they correct VASP's stress for its cutoff."}, "notes": ["VASP strained the relaxed crystal, in AM05."], "values": {"bulk_modulus_in_GPa": 191, "shear_modulus_in_GPa": 113, "Young's_modulus_in_GPa": 283}, "structure": {"cell": {"a": 2.845}, "sites": [["Fe", "1a", 0, 0, 0], ["Al", "1b", 0.5, 0.5, 0.5]], "relaxed_in": "AM05", "starting_structure": "a measured one from the Crystallography Open Database"}, "notes_on_the_results": {"notes": ["Elastic constants in GPa (atoms relaxed under strains of about 2%): C₁₁ = 283, C₁₂ = 145, C₄₄ = 156.", "A polycrystal, by Hill's mean: bulk modulus 191 GPa, shear modulus 113 GPa, Young's modulus 283 GPa, Poisson's ratio 0.25."]}, "run_times": {"this_calculation": ["The learned potential PET-OMat, finite-difference Hessian to precondition DFT's relaxation, 3 runs (2 atoms): 1 s each on 4 vCPUs (AMD EPYC), summing to 3 s.", "VASP, AM05 relaxation in a fixed cell for the elastic constants, 3 runs (2 atoms, 29×29×29 k-mesh, spin-polarised, 1 step): 52 s to 6.8 min each on 16 vCPUs (AMD EPYC), summing to 12 min.", "Together these used 3.2 vCPU-hours."]}}